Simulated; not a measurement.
{"formula": "Tl2MgCl3F", "space_group": "Immm", "property": "Bader charges", "method": {"name": "r²SCAN+rVV10, with Bader's analysis of the density", "program": "our DFT code", "known_error": "In our tests on over 100 crystals, our DFT code's and VASP's mean charges of an element differed by 0.01 e in the median, and by about 0.3 e at most, in perchlorates, where our DFT code's match a calculation with all the electrons."}, "notes": ["A Bader charge is not an oxidation state: in a salt it's usually smaller, and in an alloy it also counts how the atoms share the space.", "Our own script averages the atoms' charges, and gives any maximum of the density on a bond between two like atoms of a non-metal or metalloid to those atoms.", "The values leave out spin–orbit coupling.", "The remaining notes are on the crystal's structure and ground state.", "Without spin–orbit coupling, the gap in r²SCAN+rVV10 of a halide of Tl or Pb is typically about 10% too narrow.", "With spin–orbit coupling a gap in r²SCAN+rVV10 is usually too narrow, so it needn't be nearer the real one than the gap without."], "values": {"mean_charges_e": {"Tl": 0.75, "Mg": 1.77, "Cl": -0.78, "F": -0.91}, "mean_basin_volumes_Å3": {"Tl": 29.3, "Mg": 5.2, "Cl": 28.5, "F": 15.5}}, "structure": {"cell": {"a": 3.876, "b": 5.126, "c": 16.587}, "sites": [["Tl", "4i", 0, 0, 0.3484], ["Mg", "2a", 0, 0, 0], ["Cl", "2d", 0.5, 0, 0.5], ["Cl", "4i", 0, 0, 0.1532], ["F", "2b", 0, 0.5, 0.5]], "relaxed_in": "r²SCAN+rVV10", "starting_structure": "a calculated one from the Alexandria database"}, "ground_state": {"method": "r²SCAN+rVV10", "program": "our DFT code", "energy_above_hull_meV_per_atom": 43, "magnetic_order": "none"}, "run_times": {"this_property": ["Our DFT code, r²SCAN+rVV10 single point with Bader charges (7 atoms, 240 k-points): 22 s on 4 vCPUs (Intel Xeon)."]}}